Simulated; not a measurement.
{"formula": "NbCoRu", "space_group": "C2/m", "property": "magnetic ground state among collinear orders", "method": {"name": "r²SCAN", "program": "dft", "known_error": "On metals of V to Ni other than oxides and halides in our tests, it told rightly whether a magnet has a net moment or is an antiferromagnet in 82 of 96, made strong magnets' net moments 14% too large on average, and gave moments to 13 of 22 that have no magnetic order. Its competing phases and elements may have used any of our builds. Put on one zero, their energies agreed within 0.13 meV per atom in nine of ten, but about one magnetic run in fifty ended in another state."}, "notes": ["The moments are spins alone, and a site's is that within a sphere whose radius is about 0.4 of its atom's shortest bond.", "A label such as Ru2 counts that element's sites, in the structure's order.", "r²SCAN puts the magnetic metals Cr, Fe and Co too low in energy beside many of their compounds, so one that has been made can seem unstable, most of all where that element is among its competing phases.", "Plain r²SCAN's moments in the antiferromagnetic metals that we tested were about right where the measured ones are large, but 1 to 2 μB too high where those are about 2 μB or less. Plain r²SCAN also gives moments, small or large, to many metals that have no magnetic order."], "caution": "Some of these results are doubtful; see the notes after them.", "structure": {"cell": {"a": 8.158, "b": 3.897, "c": 5.452, "beta": 103.82}, "sites": [["Nb", "4i", 0.3485, 0, 0.1986], ["Co", "4i", 0.3252, 0, 0.6684], ["Ru", "2a", 0, 0, 0], ["Ru", "2c", 0, 0, 0.5]], "relaxed_in": "r²SCAN", "starting_structure": "a calculated one from the Alexandria database"}, "values": {"magnetic_order": "antiferromagnetic", "kind_of_order_is_decided_in_this_method": true, "net_moment_μB_per_formula_unit": 0.0, "site_moments_μB": {"Nb": [0.03, -0.03], "Co": [1.35, -1.35], "Ru2": [0.24, -0.24]}, "list_of_orders": [{"order": "the ground state's order (spins opposed in half of the Co–Ru2 pairs at 2.70 Å, half of the Co–Co pairs at 2.83 Å, all at 3.70 Å and none at 3.99 Å)", "energy_meV_per_magnetic_atom": -33}, {"order": "spins opposed in all of the Co–Co pairs at 2.83 Å, none at 3.70 Å and all at 3.99 Å (0.1 μB on Ru)", "energy_meV_per_magnetic_atom": -29}, {"order": "spins opposed in none of the Co–Co pairs at 2.83 Å, all at 3.70 Å and all at 3.99 Å (no moment on Ru)", "energy_meV_per_magnetic_atom": -19.9}, {"order": "parallel spins (0.4 μB on Ru)", "energy_meV_per_magnetic_atom": 0}]}, "ground_state": {"method": "r²SCAN", "program": "dft", "energy_above_hull_meV_per_atom": 104}, "notes_on_the_results": {"notes": ["By their coarse meshes of k-points, the list's energies can be several meV off.", "Another structure of this formula, one from OQMD in space group P6_3/mmc, lies 68 meV per atom below the crystal.", "Spins are opposed in half of the Co–Co pairs at 2.76 Å and in all at 3.74 Å. The spins form (1 1 −1) layers 1.0 to 2.1 Å apart, two up and two down.", "This is the lowest state found from 15 collinear starts. The list's distances and energies, per Co, are from rougher runs with fewer k-points, on the structure relaxed from parallel spins. With the two compared states relaxed and with the full k-points, this state lies 44 meV per Co below parallel spins. The list leaves out further states, from −15.8 up.", "In its magnetic order, a distortion strains the crystal by up to 0.4% and shifts atoms by up to 0.02 Å, which is averaged out in the structure that is given."]}}